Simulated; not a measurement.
{"series": "Capture at the (+2/+1) level of Ge on an anion's site, in several hosts", "what_changes": "the host", "about": "These values are gathered from the members' own records, and the series may have further members that aren't given here. A pair of members is compared in the methods that have both. The methods disagree on it if two put it in opposite orders, each by more than any stated margin, and it's otherwise too close to tell if one is within that margin. Signs are counted likewise. A percentage is null where the mean size is within the margin. Agreement between methods doesn't show that they're right.", "quantities": [{"quantity": "the level above the valence band, in eV", "methods_and_checks": ["DFT, in supercells of 120 to 224 sites, with the screened hybrid HSE06, r²SCAN with 1/ε∞ of exact exchange (DD-r²SCAN), the middle-range hybrid HISS and plain r²SCAN. Each has its own band edges and its own curves, along the line between the two charges' minima. A small v is a vacancy. HSE06's levels passed their lab check, missing 55 measured ones, mostly in Si, Ge and GaN, by 0.13 eV on average (10% of the gap), while HISS's and r²SCAN's failed it. HSE06's differences within a host missed by 0.14 eV, nearly their own mean size, its only three in oxides were about 0.4 eV too shallow, and no gate oxide or silicon nitride was checked."], "members": [{"member": "Ge_N in wurtzite GaN", "note": "Its own record has further notes.", "HSE06": 0.87, "DD-r²SCAN": 1.04, "HISS": 1.15, "r²SCAN": 0.33}, {"member": "Ge_N in wurtzite AlN", "HSE06": 1.78, "DD-r²SCAN": 2.23, "HISS": 2.18, "r²SCAN": 1.22}, {"member": "Ge_N in β-Si₃N₄", "note": "It lies on site 1 of N's 2 kinds (3 Si at a mean 1.73 Å in the crystal). +2 is never the stable charge. It's outside the gap in r²SCAN.", "HSE06": 0.28, "DD-r²SCAN": 0.78, "HISS": 0.62, "r²SCAN": -0.2}], "agreement": {"margin": 0.03, "all methods": {"on_each_member's_sign": {"agree": 2, "disagree": 1}, "on_each_pair's_order": {"agree": 3, "disagree": 0}}, "DD-r²SCAN against HSE06": {"on_each_member's_sign": {"agree": 3, "disagree": 0}, "on_each_pair's_order": {"agree": 3, "disagree": 0}, "mean_difference": 0.373, "mean_absolute_difference_as_percent_of_the_mean_size": 38.2, "mean_absolute_difference_in_changes_between_members_as_percent_of_their_mean_size": 22.0}, "HISS against HSE06": {"on_each_member's_sign": {"agree": 3, "disagree": 0}, "on_each_pair's_order": {"agree": 3, "disagree": 0}, "mean_difference": 0.34, "mean_absolute_difference_as_percent_of_the_mean_size": 34.8, "mean_absolute_difference_in_changes_between_members_as_percent_of_their_mean_size": 8.0}, "r²SCAN against HSE06": {"on_each_member's_sign": {"agree": 2, "disagree": 1}, "on_each_pair's_order": {"agree": 3, "disagree": 0}, "mean_difference": -0.527, "mean_absolute_difference_as_percent_of_the_mean_size": 53.9, "mean_absolute_difference_in_changes_between_members_as_percent_of_their_mean_size": 5.3}}}, {"quantity": "the mean of the two charges' relaxation energies, in eV", "methods_and_checks": ["DFT, in supercells of 120 to 224 sites, with the screened hybrid HSE06, r²SCAN with 1/ε∞ of exact exchange (DD-r²SCAN), the middle-range hybrid HISS and plain r²SCAN. Each has its own band edges and its own curves, along the line between the two charges' minima. A small v is a vacancy. These missed their lab check: 20 in HSE06, mostly in GaN, were too large by 0.17 eV on average (53% of their mean), as an offset and not a factor, though changes within a host were good to 28%."], "members": [{"member": "Ge_N in wurtzite GaN", "note": "Its own record has further notes.", "HSE06": 0.55, "DD-r²SCAN": 0.55, "HISS": 0.62, "r²SCAN": 0.47}, {"member": "Ge_N in wurtzite AlN", "HSE06": 0.75, "DD-r²SCAN": 0.78, "HISS": 0.81, "r²SCAN": 0.71}, {"member": "Ge_N in β-Si₃N₄", "note": "It lies on site 1 of N's 2 kinds (3 Si at a mean 1.73 Å in the crystal). +2 is never the stable charge. r²SCAN's rests on an extended curve.", "HSE06": 0.81, "DD-r²SCAN": 0.88, "HISS": 0.92, "r²SCAN": 0.69}], "agreement": {"margin": 0.03, "all methods": {"on_each_member's_sign": {"agree": 3, "disagree": 0}, "on_each_pair's_order": {"agree": 2, "disagree": 0, "too_close_to_tell": 1}}, "DD-r²SCAN against HSE06": {"on_each_member's_sign": {"agree": 3, "disagree": 0}, "on_each_pair's_order": {"agree": 3, "disagree": 0}, "mean_difference": 0.0333, "mean_absolute_difference_as_percent_of_the_mean_size": 4.7, "mean_absolute_difference_in_changes_between_members_as_percent_of_their_mean_size": 26.9}, "HISS against HSE06": {"on_each_member's_sign": {"agree": 3, "disagree": 0}, "on_each_pair's_order": {"agree": 3, "disagree": 0}, "mean_difference": 0.08, "mean_absolute_difference_as_percent_of_the_mean_size": 11.4, "mean_absolute_difference_in_changes_between_members_as_percent_of_their_mean_size": 19.2}, "r²SCAN against HSE06": {"on_each_member's_sign": {"agree": 3, "disagree": 0}, "on_each_pair's_order": {"agree": 2, "disagree": 0, "too_close_to_tell": 1}, "mean_difference": -0.08, "mean_absolute_difference_as_percent_of_the_mean_size": 11.4, "mean_absolute_difference_in_changes_between_members_as_percent_of_their_mean_size": 30.8}}}, {"quantity": "the classical barrier to capturing a hole, in eV, where the level is in the gap and the curves give one under 2.5", "methods_and_checks": ["DFT, in supercells of 120 to 224 sites, with the screened hybrid HSE06, r²SCAN with 1/ε∞ of exact exchange (DD-r²SCAN), the middle-range hybrid HISS and plain r²SCAN. Each has its own band edges and its own curves, along the line between the two charges' minima. A small v is a vacancy. These missed their lab check: half of 16 in HSE06 were 0.12 to 2.3 eV where the measured activation energy is under 0.09, so a high one doesn't show that the real capture is slow."], "members": [{"member": "Ge_N in wurtzite GaN", "note": "Its own record has further notes.", "HSE06": 0.07, "r²SCAN": 0.01}, {"member": "Ge_N in wurtzite AlN"}, {"member": "Ge_N in β-Si₃N₄", "note": "It lies on site 1 of N's 2 kinds (3 Si at a mean 1.73 Å in the crystal). +2 is never the stable charge.", "HSE06": 0.08, "DD-r²SCAN": 0.0, "HISS": 0.02}]}]}